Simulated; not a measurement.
{"pair": "Ti–Pd", "atomic_numbers": [22, 46], "series": ["Short-range repulsion between Ti and another atom", "Short-range repulsion between Pd and another atom"], "about": "The energy of two neutral atoms as they're pushed together, over that of the separate atoms in the same method. It sets how an ion scatters and slows in plasma etching, sputtering and implantation. Each value is that of the lowest electronic state found with the nuclei at rest. A real collision can be too fast to stay in that state, and can eject electrons, and in a solid the neighbours change the last few eV.", "method": "All-electron calculations in PySCF, spin-unrestricted, with scalar relativity (spin-free X2C), Gaussian nuclei, density fitting and no spin–orbit coupling. The basis is Dyall's uncontracted all-electron triple-zeta one, to which we added even-tempered diffuse functions, and d and f functions in its gaps. It has no counterpoise correction. Of the functionals, r²SCAN is the main one, and only ωB97M-V has a term for dispersion.", "search": "At each distance r²SCAN searched the spins and the numbers of filled σ, π, δ and φ orbitals, in the like double-zeta basis, with real orbitals and the symmetry C2v. It moved one electron at a time, tried the neighbouring distances' configurations and orbitals, and tried opposite spins on the two atoms. The other methods ranked up to twelve of its configurations within 2 eV of its lowest, in that basis. Its own lowest few and each of theirs were then run in the triple-zeta basis, where each method gives its lowest. They all start from r²SCAN's orbitals, so they can miss a state that it puts higher or lacks, as where Hartree–Fock would part the two spins further, or slide into another of the same symmetry. No solution's stability was tested, so one may be a saddle point, and too high. For each free atom, up to eight within 2 eV were run in every method. A d-block atom was also run from every high-spin filling of its s and d orbitals, and of their hybrids. Under about 100 eV, Hartree–Fock then made a like search of its own for the pair, and gives the lower of its two results. MP2 and CCSD(T) weren't run on that search's states.", "correlated_methods": "CCSD(T) is unrestricted MP2 in the triple-zeta basis, plus the difference between CCSD(T) and MP2 in the double-zeta one, without its highest empty orbitals. For the pair it's the lowest over the configurations that are lowest in r²SCAN, ωB97M-V or MP2. A run with an amplitude over 0.6 has broken down, and isn't counted, for the pair or for an atom. CCSD(T) also needs the same Hartree–Fock determinant in both bases. So under 100 eV it isn't given where a jump in the difference between their MP2 correlation energies suggests otherwise, as at about 0.2% of points. MP2 and CCSD(T) correlate the outer 30 of the 68 electrons, and are given only at distances where a gap still lies between those and the rest. In MP2 tests of four heavy pairs that freeze shallow shells, that raised the repulsion by up to 4% at 20 to 110 eV, and by up to 16% at a few eV.", "formulas": "ZBL, Kr–C and Molière aren't calculations of this pair. They're the general screened Coulomb formulas that simulators of sputtering and implantation use, with the last two on Firsov's screening length, as in SDTrimSP's manual (Mutzke et al., report IPP 2019-02).", "numerical_checks": "A sample of 89 pairs was searched again, about twice as widely. Atoms with open d shells are the hardest to search, and there is one such atom in 39 of those pairs, and two in 14. Of the sample's 1845 distances, the second search was over 0.05 eV lower at 5 (at worst by 0.08 eV, for Mg–La at 2.2 Å, or 4% of its energy of 2.11 eV), and the first at 4 (at worst by 0.12 eV, for Br–Zr at 2 Å, or 7.1% of its energy of -1.67 eV). At 24 test geometries of 12 pairs, a much finer grid, exact integrals on the same density, and dropping fewer nearly dependent functions each moved r²SCAN's repulsion by at most 0.004 eV, and at most 0.7%.", "lab_check": "This sort of pair hasn't been checked against measurements, which we have only for pairs of noble gases. Pairs of noble gases missed our check against 26 curves of 14 pairs, which were fitted to the scattering of fast beams between 1954 and 1974, and mostly come from one review (Leonas, Sov. Phys. Usp. 15, 266 (1973)). At the middles of those curves, from 0.4 to 78 eV, r²SCAN's closest approach is off by a mean 5.4% (the mark was 5%, the signed mean is +3.7% and the worst 13%), CCSD(T)'s by 5.4% and the ZBL formula's by 9.7%. In its changes between pairs, of a mean 0.61 Å, r²SCAN is off by 21% (the mark was a third), with the right sign in 219 of the 222 over 0.1 Å.", "doubts": ["CCSD(T) puts the free Ti atom's configuration that is lowest in r²SCAN 0.9 eV over another. So the two methods' curves end in unlike atoms, and r²SCAN's last few eV are less sure, as are the formulas' errors against them.", "Some of these results are doubtful; see the notes after them."], "free_atoms_in_r²SCAN": {"Ti": {"spin": 4, "highest_filled_level_eV": -2.77, "spin_in_other_methods": {"PBE0": 2, "ωB97M-V": 2, "Hartree–Fock": 2, "MP2": 2, "CCSD(T)": 2}}, "Pd": {"spin": 0, "highest_filled_level_eV": -4.03, "spin_in_other_methods": {"Hartree–Fock": 2}}}, "energies_eV": [{"distance_Å": 0.25, "r²SCAN": 10385.4, "LDA": 10361.3, "PBE0": 10380.0, "ωB97M-V": 10386.0, "Hartree–Fock": 10395.7, "ZBL": 10474.4, "Kr–C": 10244.5, "Molière": 10270.7}, {"distance_Å": 0.3, "r²SCAN": 6838.2, "LDA": 6818.2, "PBE0": 6834.4, "ωB97M-V": 6839.0, "Hartree–Fock": 6849.8, "MP2": 6845.4, "CCSD(T)": 6846.4, "ZBL": 6783.1, "Kr–C": 6673.9, "Molière": 6934.8}, {"distance_Å": 0.35, "r²SCAN": 4583.7, "LDA": 4567.8, "PBE0": 4581.2, "ωB97M-V": 4584.7, "Hartree–Fock": 4593.3, "MP2": 4587.9, "CCSD(T)": 4589.3, "ZBL": 4585.6, "Kr–C": 4528.1, "Molière": 4899.9}, {"distance_Å": 0.4, "r²SCAN": 3203.6, "LDA": 3190.2, "PBE0": 3202.1, "ωB97M-V": 3205.0, "Hartree–Fock": 3213.3, "MP2": 3206.6, "CCSD(T)": 3208.5, "ZBL": 3206.0, "Kr–C": 3169.2, "Molière": 3574.2}, {"distance_Å": 0.45, "r²SCAN": 2307.8, "LDA": 2295.8, "PBE0": 2306.5, "ωB97M-V": 2309.4, "Hartree–Fock": 2315.9, "MP2": 2310.5, "CCSD(T)": 2312.2, "ZBL": 2302.8, "Kr–C": 2274.2, "Molière": 2667.7}, {"distance_Å": 0.5, "r²SCAN": 1703.1, "LDA": 1693.0, "PBE0": 1702.1, "ωB97M-V": 1704.8, "Hartree–Fock": 1709.4, "MP2": 1706.5, "CCSD(T)": 1707.5, "ZBL": 1690.9, "Kr–C": 1666.0, "Molière": 2025.1}, {"distance_Å": 0.6, "r²SCAN": 972.5, "LDA": 964.9, "PBE0": 971.8, "ωB97M-V": 974.1, "Hartree–Fock": 978.3, "MP2": 974.4, "CCSD(T)": 975.5, "ZBL": 960.3, "Kr–C": 939.9, "Molière": 1209.5}, {"distance_Å": 0.7, "r²SCAN": 542.4, "LDA": 536.8, "PBE0": 541.7, "ωB97M-V": 543.6, "Hartree–Fock": 546.1, "MP2": 542.8, "CCSD(T)": 543.8, "ZBL": 574.7, "Kr–C": 558.6, "Molière": 746.4}, {"distance_Å": 0.8, "r²SCAN": 309.6, "LDA": 305.5, "PBE0": 309.4, "ωB97M-V": 311.0, "Hartree–Fock": 313.3, "MP2": 309.7, "CCSD(T)": 310.8, "ZBL": 357.5, "Kr–C": 345.1, "Molière": 471.1}, {"distance_Å": 0.9, "r²SCAN": 183.4, "LDA": 180.1, "PBE0": 183.4, "ωB97M-V": 184.8, "Hartree–Fock": 187.3, "MP2": 183.2, "CCSD(T)": 184.5, "ZBL": 229.1, "Kr–C": 219.6, "Molière": 302.2}, {"distance_Å": 1.0, "r²SCAN": 111.6, "LDA": 108.7, "PBE0": 111.8, "ωB97M-V": 113.1, "Hartree–Fock": 115.9, "MP2": 111.1, "CCSD(T)": 112.6, "ZBL": 150.6, "Kr–C": 142.9, "Molière": 196.3}, {"distance_Å": 1.1, "r²SCAN": 68.36, "LDA": 65.75, "PBE0": 68.67, "ωB97M-V": 69.91, "Hartree–Fock": 73.13, "MP2": 67.87, "CCSD(T)": 69.5, "ZBL": 101.0, "Kr–C": 94.57, "Molière": 128.9}, {"distance_Å": 1.2, "r²SCAN": 41.17, "LDA": 38.74, "PBE0": 41.59, "ωB97M-V": 42.75, "Hartree–Fock": 46.07, "MP2": 40.68, "CCSD(T)": 42.2, "ZBL": 69.06, "Kr–C": 63.42, "Molière": 85.29}, {"distance_Å": 1.3, "r²SCAN": 24.03, "LDA": 21.75, "PBE0": 24.55, "ωB97M-V": 25.65, "Hartree–Fock": 29.08, "MP2": 23.2, "CCSD(T)": 24.86, "ZBL": 48.01, "Kr–C": 42.98, "Molière": 56.84}, {"distance_Å": 1.4, "r²SCAN": 13.23, "LDA": 11.11, "PBE0": 13.85, "ωB97M-V": 14.9, "Hartree–Fock": 18.38, "MP2": 12.32, "CCSD(T)": 13.98, "ZBL": 33.9, "Kr–C": 29.36, "Molière": 38.11}, {"distance_Å": 1.5, "r²SCAN": 6.584, "LDA": 4.613, "PBE0": 7.289, "ωB97M-V": 8.295, "Hartree–Fock": 11.73, "MP2": 5.761, "CCSD(T)": 7.259, "ZBL": 24.27, "Kr–C": 20.2, "Molière": 25.68}, {"distance_Å": 1.6, "r²SCAN": 2.551, "LDA": 0.708, "PBE0": 3.312, "ωB97M-V": 4.296, "Hartree–Fock": 7.609, "MP2": 1.925, "CCSD(T)": 3.173, "ZBL": 17.61, "Kr–C": 13.97, "Molière": 17.38}, {"distance_Å": 1.8, "r²SCAN": -1.281, "LDA": -2.918, "PBE0": -0.468, "ωB97M-V": 0.493, "Hartree–Fock": 3.228, "MP2": -1.462, "CCSD(T)": -0.684, "ZBL": 9.591, "Kr–C": 6.771, "Molière": 8.054}, {"distance_Å": 2.0, "r²SCAN": -2.569, "LDA": -3.994, "PBE0": -1.895, "ωB97M-V": -1.074, "Hartree–Fock": 0.948, "MP2": -1.66, "CCSD(T)": -1.815, "ZBL": 5.434, "Kr–C": 3.328, "Molière": 3.779}], "closest_approach": {"about": "The turning point of a head-on collision with that energy in the centre-of-mass frame, by interpolating each method's energies.", "values": [{"energy_eV": 1, "distance_Å": {"r²SCAN": 1.658, "LDA": 1.59, "PBE0": 1.697, "ωB97M-V": 1.76, "Hartree–Fock": 1.992, "MP2": 1.633, "CCSD(T)": 1.684, "ZBL": 2.663, "Kr–C": 2.345, "Molière": 2.358}, "formulas'_errors_in_%_of_r²SCAN's_distance": {"ZBL": 60.6, "Kr–C": 41.4, "Molière": 42.2}, "of_the_methods_but_Hartree–Fock": {"spread_in_%_of_r²SCAN's_distance": 10.3, "against_ZBL": "all stop the atoms closer together"}}, {"energy_eV": 3, "distance_Å": {"r²SCAN": 1.586, "LDA": 1.535, "PBE0": 1.611, "ωB97M-V": 1.649, "Hartree–Fock": 1.814, "MP2": 1.566, "CCSD(T)": 1.606, "ZBL": 2.222, "Kr–C": 2.03, "Molière": 2.062}, "formulas'_errors_in_%_of_r²SCAN's_distance": {"ZBL": 40.1, "Kr–C": 28.0, "Molière": 30.0}, "of_the_methods_but_Hartree–Fock": {"spread_in_%_of_r²SCAN's_distance": 7.2, "against_ZBL": "all stop the atoms closer together"}}, {"energy_eV": 10, "distance_Å": {"r²SCAN": 1.443, "LDA": 1.414, "PBE0": 1.453, "ωB97M-V": 1.469, "Hartree–Fock": 1.537, "MP2": 1.43, "CCSD(T)": 1.453, "ZBL": 1.786, "Kr–C": 1.692, "Molière": 1.743}, "formulas'_errors_in_%_of_r²SCAN's_distance": {"ZBL": 23.8, "Kr–C": 17.3, "Molière": 20.9}, "of_the_methods_but_Hartree–Fock": {"spread_in_%_of_r²SCAN's_distance": 3.8, "against_ZBL": "all stop the atoms closer together"}}, {"energy_eV": 30, "distance_Å": {"r²SCAN": 1.26, "LDA": 1.246, "PBE0": 1.263, "ωB97M-V": 1.27, "Hartree–Fock": 1.293, "MP2": 1.255, "CCSD(T)": 1.265, "ZBL": 1.436, "Kr–C": 1.394, "Molière": 1.46}, "formulas'_errors_in_%_of_r²SCAN's_distance": {"ZBL": 14.0, "Kr–C": 10.7, "Molière": 15.9}, "of_the_methods_but_Hartree–Fock": {"spread_in_%_of_r²SCAN's_distance": 1.9, "against_ZBL": "all stop the atoms closer together"}}, {"energy_eV": 100, "distance_Å": {"r²SCAN": 1.022, "LDA": 1.017, "PBE0": 1.023, "ωB97M-V": 1.026, "Hartree–Fock": 1.032, "MP2": 1.021, "CCSD(T)": 1.025, "ZBL": 1.103, "Kr–C": 1.086, "Molière": 1.161}, "formulas'_errors_in_%_of_r²SCAN's_distance": {"ZBL": 7.9, "Kr–C": 6.3, "Molière": 13.6}, "of_the_methods_but_Hartree–Fock": {"spread_in_%_of_r²SCAN's_distance": 0.9, "against_ZBL": "all stop the atoms closer together"}}, {"energy_eV": 300, "distance_Å": {"r²SCAN": 0.806, "LDA": 0.803, "PBE0": 0.806, "ωB97M-V": 0.807, "Hartree–Fock": 0.808, "MP2": 0.806, "CCSD(T)": 0.807, "ZBL": 0.839, "Kr–C": 0.83, "Molière": 0.902}, "formulas'_errors_in_%_of_r²SCAN's_distance": {"ZBL": 4.1, "Kr–C": 3.0, "Molière": 11.9}, "of_the_methods_but_Hartree–Fock": {"spread_in_%_of_r²SCAN's_distance": 0.4, "against_ZBL": "all stop the atoms closer together"}}, {"energy_eV": 1000, "distance_Å": {"r²SCAN": 0.595, "LDA": 0.594, "PBE0": 0.595, "ωB97M-V": 0.595, "Hartree–Fock": 0.596, "MP2": 0.595, "CCSD(T)": 0.596, "ZBL": 0.592, "Kr–C": 0.589, "Molière": 0.639}, "formulas'_errors_in_%_of_r²SCAN's_distance": {"ZBL": -0.4, "Kr–C": -1.1, "Molière": 7.3}, "of_the_methods_but_Hartree–Fock": {"spread_in_%_of_r²SCAN's_distance": 0.3, "against_ZBL": "all stop the atoms farther apart"}}, {"energy_eV": 3000, "distance_Å": {"r²SCAN": 0.4097, "LDA": 0.409, "PBE0": 0.4096, "ωB97M-V": 0.4098, "Hartree–Fock": 0.4102, "MP2": 0.4098, "CCSD(T)": 0.4099, "ZBL": 0.4097, "Kr–C": 0.408, "Molière": 0.4295}, "formulas'_errors_in_%_of_r²SCAN's_distance": {"ZBL": 0.0, "Kr–C": -0.4, "Molière": 4.8}, "of_the_methods_but_Hartree–Fock": {"spread_in_%_of_r²SCAN's_distance": 0.2, "against_ZBL": "they disagree on the sign"}}]}, "momentum_transfer_cross_section": {"about": "The classical scattering integral of 1 − cos θ over the impact area, at that energy in the centre-of-mass frame, by our own quadrature. A calculated curve counts only where it's positive, so the pair's attraction is left out. The nuclear stopping is the energy that the moving atom loses to one at rest, integrated over the impact area, and so is that area times half its loss in a head-on collision. It's for the elements' mean masses, and leaves out electronic stopping.", "values": [{"energy_eV": 100, "area_Å²": {"r²SCAN": 3.79, "LDA": 3.74, "PBE0": 3.79, "ωB97M-V": 3.81, "MP2": 3.78, "CCSD(T)": 3.81, "ZBL": 4.48, "Kr–C": 4.33, "Molière": 4.88}, "formulas'_errors_in_%_of_r²SCAN's_area": {"ZBL": 18.4, "Kr–C": 14.3, "Molière": 28.8}, "nuclear_stopping": {"Ti on Pd": {"energy_in_the_laboratory_eV": 145, "eV_Å²": {"r²SCAN": 235.0, "ZBL": 278.0}}, "Pd on Ti": {"energy_in_the_laboratory_eV": 322, "eV_Å²": {"r²SCAN": 523.0, "ZBL": 619.0}}}}, {"energy_eV": 300, "area_Å²": {"r²SCAN": 2.42, "LDA": 2.4, "PBE0": 2.41, "ωB97M-V": 2.42, "MP2": 2.42, "CCSD(T)": 2.42, "ZBL": 2.67, "Kr–C": 2.61, "Molière": 3.05}, "formulas'_errors_in_%_of_r²SCAN's_area": {"ZBL": 10.5, "Kr–C": 8.2, "Molière": 26.3}, "nuclear_stopping": {"Ti on Pd": {"energy_in_the_laboratory_eV": 435, "eV_Å²": {"r²SCAN": 450.0, "ZBL": 497.0}}, "Pd on Ti": {"energy_in_the_laboratory_eV": 967, "eV_Å²": {"r²SCAN": 1000.0, "ZBL": 1100.0}}}}, {"energy_eV": 1000, "area_Å²": {"r²SCAN": 1.36, "LDA": 1.36, "PBE0": 1.36, "ωB97M-V": 1.36, "MP2": 1.36, "CCSD(T)": 1.36, "ZBL": 1.39, "Kr–C": 1.37, "Molière": 1.62}, "formulas'_errors_in_%_of_r²SCAN's_area": {"ZBL": 1.9, "Kr–C": 0.5, "Molière": 19.2}, "nuclear_stopping": {"Ti on Pd": {"energy_in_the_laboratory_eV": 1450, "eV_Å²": {"r²SCAN": 845.0, "ZBL": 861.0}}, "Pd on Ti": {"energy_in_the_laboratory_eV": 3223, "eV_Å²": {"r²SCAN": 1880.0, "ZBL": 1910.0}}}}, {"energy_eV": 3000, "area_Å²": {"r²SCAN": 0.701, "LDA": 0.699, "PBE0": 0.701, "ωB97M-V": 0.701, "MP2": 0.702, "CCSD(T)": 0.702, "ZBL": 0.695, "Kr–C": 0.688, "Molière": 0.791}, "formulas'_errors_in_%_of_r²SCAN's_area": {"ZBL": -0.9, "Kr–C": -1.8, "Molière": 12.8}, "nuclear_stopping": {"Ti on Pd": {"energy_in_the_laboratory_eV": 4349, "eV_Å²": {"r²SCAN": 1300.0, "ZBL": 1290.0}}, "Pd on Ti": {"energy_in_the_laboratory_eV": 9670, "eV_Å²": {"r²SCAN": 2900.0, "ZBL": 2880.0}}}}]}, "electronic_states": {"about": "In r²SCAN. The screening is the energy as a share of the bare nuclei's repulsion. The spin is the excess of electrons with one spin over those with the other, or 2S. Where S² is well over S(S + 1), the determinant mixes several spin states, and its spin needn't be the true ground state's. Other methods' spins are given where their lowest configuration's differs. A dipole is positive if the second atom's end is. The next configuration's energy is over the lowest's, and is given only where one that was run lies within 1 eV. It has to differ in its numbers of σ, π, δ or φ electrons, or of doubly filled orbitals.", "values": [{"distance_Å": 0.25, "screening": 0.178, "electrons": "28 σ, 28 π, 12 δ", "spin": 0, "S²": 0.0, "highest_filled_level_eV": -4.24, "dipole_D": 0.36, "starts_tried": 4}, {"distance_Å": 0.3, "screening": 0.141, "electrons": "28 σ, 28 π, 12 δ", "spin": 0, "S²": 0.0, "highest_filled_level_eV": -7.34, "dipole_D": -0.03, "starts_tried": 5}, {"distance_Å": 0.35, "screening": 0.11, "electrons": "28 σ, 28 π, 12 δ", "spin": 0, "S²": 0.0, "highest_filled_level_eV": -6.47, "dipole_D": -1.44, "starts_tried": 6}, {"distance_Å": 0.4, "screening": 0.0879, "electrons": "28 σ, 28 π, 12 δ", "spin": 0, "S²": 0.0, "highest_filled_level_eV": -5.21, "dipole_D": -3.23, "starts_tried": 10}, {"distance_Å": 0.45, "screening": 0.0713, "electrons": "28 σ, 28 π, 12 δ", "spin": 0, "S²": 0.0, "highest_filled_level_eV": -2.34, "dipole_D": -4.74, "spin_in_other_methods": {"Hartree–Fock": 2}, "next_configuration_eV": 0.61, "starts_tried": 18}, {"distance_Å": 0.5, "screening": 0.0584, "electrons": "28 σ, 29 π, 11 δ", "spin": 2, "S²": 2.01, "highest_filled_level_eV": -2.7, "dipole_D": -3.18, "spin_in_other_methods": {"Hartree–Fock": 4}, "next_configuration_eV": 0.11, "starts_tried": 27}, {"distance_Å": 0.6, "screening": 0.04, "electrons": "30 σ, 29 π, 9 δ", "spin": 2, "S²": 2.5, "highest_filled_level_eV": -3.39, "dipole_D": -3.83, "spin_in_other_methods": {"Hartree–Fock": 4}, "next_configuration_eV": 0.21, "starts_tried": 27}, {"distance_Å": 0.7, "screening": 0.0261, "electrons": "30 σ, 30 π, 8 δ", "spin": 2, "S²": 2.02, "highest_filled_level_eV": -3.76, "dipole_D": -2.75, "next_configuration_eV": 0.68, "starts_tried": 17}, {"distance_Å": 0.8, "screening": 0.017, "electrons": "30 σ, 30 π, 8 δ", "spin": 2, "S²": 2.03, "highest_filled_level_eV": -3.85, "dipole_D": -2.77, "starts_tried": 15}, {"distance_Å": 0.9, "screening": 0.0113, "electrons": "30 σ, 30 π, 8 δ", "spin": 2, "S²": 2.04, "highest_filled_level_eV": -4.01, "dipole_D": -3.2, "next_configuration_eV": 0.88, "starts_tried": 18}, {"distance_Å": 1.0, "screening": 0.00765, "electrons": "30 σ, 30 π, 8 δ", "spin": 2, "S²": 2.04, "highest_filled_level_eV": -4.09, "dipole_D": -3.57, "next_configuration_eV": 0.42, "starts_tried": 21}, {"distance_Å": 1.1, "screening": 0.00516, "electrons": "30 σ, 29 π, 9 δ", "spin": 2, "S²": 2.03, "highest_filled_level_eV": -2.88, "dipole_D": -3.55, "next_configuration_eV": 0.23, "starts_tried": 22}, {"distance_Å": 1.2, "screening": 0.00339, "electrons": "30 σ, 29 π, 9 δ", "spin": 2, "S²": 2.04, "highest_filled_level_eV": -3.2, "dipole_D": -3.48, "next_configuration_eV": 0.17, "starts_tried": 24}, {"distance_Å": 1.3, "screening": 0.00214, "electrons": "31 σ, 28 π, 9 δ", "spin": 2, "S²": 2.01, "highest_filled_level_eV": -3.34, "dipole_D": -0.64, "next_configuration_eV": 0.12, "starts_tried": 21}, {"distance_Å": 1.4, "screening": 0.00127, "electrons": "31 σ, 28 π, 9 δ", "spin": 2, "S²": 2.01, "highest_filled_level_eV": -3.43, "dipole_D": -0.92, "next_configuration_eV": 0.39, "starts_tried": 19}, {"distance_Å": 1.5, "screening": 0.000678, "electrons": "31 σ, 28 π, 9 δ", "spin": 2, "S²": 2.01, "highest_filled_level_eV": -3.49, "dipole_D": -1.11, "next_configuration_eV": 0.6, "starts_tried": 18}, {"distance_Å": 1.6, "screening": 0.00028, "electrons": "31 σ, 28 π, 9 δ", "spin": 2, "S²": 2.01, "highest_filled_level_eV": -3.55, "dipole_D": -1.3, "next_configuration_eV": 0.5, "starts_tried": 20}, {"distance_Å": 1.8, "screening": -0.000158, "electrons": "31 σ, 28 π, 9 δ", "spin": 2, "S²": 2.02, "highest_filled_level_eV": -3.59, "dipole_D": -1.87, "next_configuration_eV": 0.3, "starts_tried": 22}, {"distance_Å": 2.0, "screening": -0.000353, "electrons": "31 σ, 28 π, 9 δ", "spin": 2, "S²": 2.02, "highest_filled_level_eV": -3.47, "dipole_D": -2.35, "next_configuration_eV": 0.06, "starts_tried": 23}]}, "convergence_with_the_basis": [{"distance_Å": 0.4, "r²SCAN_eV": {"double_zeta": 3238.4, "triple_zeta": 3203.6, "quadruple_zeta": 3199.5}, "triple_over_quadruple_in_%": 0.1}, {"distance_Å": 0.8, "r²SCAN_eV": {"double_zeta": 317.8, "triple_zeta": 309.6, "quadruple_zeta": 308.4}, "triple_over_quadruple_in_%": 0.4}, {"distance_Å": 1.3, "r²SCAN_eV": {"double_zeta": 24.64, "triple_zeta": 24.03, "quadruple_zeta": 23.94}, "triple_over_quadruple_in_%": 0.4}, {"distance_Å": 1.6, "r²SCAN_eV": {"double_zeta": 2.649, "triple_zeta": 2.551, "quadruple_zeta": 2.539}, "triple_over_quadruple_in_%": 0.5}], "against_VASP": {"about": "How close VASP's PAW files can come. These are other runs than those above: r²SCAN without spin and with Fermi smearing of 0.3 eV, for the pair and its atoms, so that both codes treat spin and occupations alike. The values are free energies. VASP had its PBE-made files, a cubic box of 11 Å and the stated cutoff. Its error is against PySCF with all electrons, and includes those of its frozen cores, its overlapping spheres, its cutoff and its box, and that of PySCF's basis. The box's reached 3.5% in tests with Cs, at 3 eV. VASP's error is given as a percentage only where the all-electron repulsion is over 3 eV. A null is a run that didn't converge or finish, as VASP's may not where its spheres overlap far.", "values": [{"distance_Å": 0.9, "all_electrons_eV": 182.6, "VASP_eV": {"Ti and Pd at 400 eV": 63.24, "Ti_pv and Pd_pv at 400 eV": 205.8, "Ti_sv_GW and Pd_sv_GW at 900 eV": 229.6}, "error_in_%": {"Ti and Pd at 400 eV": -65.4, "Ti_pv and Pd_pv at 400 eV": 12.7, "Ti_sv_GW and Pd_sv_GW at 900 eV": 25.7}}, {"distance_Å": 1.0, "all_electrons_eV": 110.6, "VASP_eV": {"Ti and Pd at 400 eV": 39.67, "Ti_pv and Pd_pv at 400 eV": 124.9, "Ti_sv_GW and Pd_sv_GW at 900 eV": 131.9}, "error_in_%": {"Ti and Pd at 400 eV": -64.1, "Ti_pv and Pd_pv at 400 eV": 13.0, "Ti_sv_GW and Pd_sv_GW at 900 eV": 19.3}}, {"distance_Å": 1.1, "all_electrons_eV": 67.16, "VASP_eV": {"Ti and Pd at 400 eV": 23.46, "Ti_pv and Pd_pv at 400 eV": 75.08, "Ti_sv_GW and Pd_sv_GW at 900 eV": 75.69}, "error_in_%": {"Ti and Pd at 400 eV": -65.1, "Ti_pv and Pd_pv at 400 eV": 11.8, "Ti_sv_GW and Pd_sv_GW at 900 eV": 12.7}}, {"distance_Å": 1.2, "all_electrons_eV": 40.08, "VASP_eV": {"Ti and Pd at 400 eV": 13.45, "Ti_pv and Pd_pv at 400 eV": 45.0, "Ti_sv_GW and Pd_sv_GW at 900 eV": 43.58}, "error_in_%": {"Ti and Pd at 400 eV": -66.4, "Ti_pv and Pd_pv at 400 eV": 12.3, "Ti_sv_GW and Pd_sv_GW at 900 eV": 8.7}}, {"distance_Å": 1.3, "all_electrons_eV": 23.04, "VASP_eV": {"Ti and Pd at 400 eV": 7.769, "Ti_pv and Pd_pv at 400 eV": 26.8, "Ti_sv_GW and Pd_sv_GW at 900 eV": 24.47}, "error_in_%": {"Ti and Pd at 400 eV": -66.3, "Ti_pv and Pd_pv at 400 eV": 16.3, "Ti_sv_GW and Pd_sv_GW at 900 eV": 6.2}}, {"distance_Å": 1.4, "all_electrons_eV": 12.4, "VASP_eV": {"Ti and Pd at 400 eV": 4.605, "Ti_pv and Pd_pv at 400 eV": 15.48, "Ti_sv_GW and Pd_sv_GW at 900 eV": 12.89}, "error_in_%": {"Ti and Pd at 400 eV": -62.9, "Ti_pv and Pd_pv at 400 eV": 24.9, "Ti_sv_GW and Pd_sv_GW at 900 eV": 3.9}}, {"distance_Å": 1.5, "all_electrons_eV": 5.83, "VASP_eV": {"Ti and Pd at 400 eV": 2.492, "Ti_pv and Pd_pv at 400 eV": 8.216, "Ti_sv_GW and Pd_sv_GW at 900 eV": 5.952}, "error_in_%": {"Ti and Pd at 400 eV": -57.3, "Ti_pv and Pd_pv at 400 eV": 40.9, "Ti_sv_GW and Pd_sv_GW at 900 eV": 2.1}}, {"distance_Å": 1.6, "all_electrons_eV": 1.834, "VASP_eV": {"Ti and Pd at 400 eV": 0.583, "Ti_pv and Pd_pv at 400 eV": 3.506, "Ti_sv_GW and Pd_sv_GW at 900 eV": 1.85}}, {"distance_Å": 1.8, "all_electrons_eV": -1.984, "VASP_eV": {"Ti and Pd at 400 eV": -2.297, "Ti_pv and Pd_pv at 400 eV": -1.387, "Ti_sv_GW and Pd_sv_GW at 900 eV": -1.987}}, {"distance_Å": 2.0, "all_electrons_eV": -3.199, "VASP_eV": {"Ti and Pd at 400 eV": -3.385, "Ti_pv and Pd_pv at 400 eV": -3.052, "Ti_sv_GW and Pd_sv_GW at 900 eV": -3.201}}, {"distance_Å": 2.2, "all_electrons_eV": null, "VASP_eV": {"Ti and Pd at 400 eV": -3.457, "Ti_pv and Pd_pv at 400 eV": -3.316, "Ti_sv_GW and Pd_sv_GW at 900 eV": -3.348}}]}, "notes_on_the_results": {"doubts": ["At 2 Å a coupled-cluster amplitude is over 0.25, so one determinant describes the pair poorly, and MP2 and CCSD(T) are less sure there.", "At 1.4 Å MP2 is over 1.5 eV and over 10% from CCSD(T), so its second order isn't enough there."]}, "run_times": ["a free atom's levels in PySCF, in r²SCAN and then Hartree–Fock, to choose its frozen core, 2 runs (1 atoms): 4 to 5 s each on 16 vCPUs (AMD EPYC).", "all-electron runs of a free atom in PySCF: a search of its configurations in r²SCAN, and then LDA, PBE0, ωB97M-V, Hartree–Fock, MP2 and CCSD(T), 2 runs (1 atoms): 96 to 135 s each on 16 vCPUs (AMD EPYC).", "all-electron runs of the pair at each distance in PySCF: a search of its configurations in r²SCAN, and then LDA, PBE0, ωB97M-V, Hartree–Fock, MP2 and CCSD(T) (2 atoms): 6,860 s on 32 vCPUs (AMD EPYC).", "a search of the pair's configurations, in all-electron Hartree–Fock in PySCF (2 atoms): 2,240 s on 16 vCPUs (Intel Xeon).", "all-electron runs of a free atom in PySCF, from each high-spin filling of its s and d orbitals: r²SCAN, LDA, PBE0, ωB97M-V, Hartree–Fock, MP2 and CCSD(T), 2 runs (1 atoms): 70 to 83 s each on 16 vCPUs (AMD EPYC, Intel Xeon).", "all-electron r²SCAN single points without spin in PySCF, of the pair and its atoms (2 atoms): 157 s on 16 vCPUs (AMD EPYC)."]}